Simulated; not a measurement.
{"formula": "GaP", "space_group": "F-43m", "property": "second-order optical susceptibility", "method": {"name": "r²SCAN perturbation theory to third order, for the electrons at low frequency with the ions held", "program": "The DFT code, with our own scripts for the figures over directions", "known_error": "In our tests on 17 crystals with gaps over 1.5 eV in r²SCAN, a main entry was typically 15% from the one measured with infrared light and at worst 3 times it, in NaNO₂, and small entries were far rougher."}, "notes": ["The response has local fields but no excitons, and keeps r²SCAN's own gap, which is about 1.9 eV on its k-mesh, though a mesh can miss the band edges.", "d is half of χ⁽²⁾, in Voigt's notation with x, y and z along a, b and c. Symmetry, and Kleinman's at low frequency, gives the entries that aren't listed, and all change sign in the inverted crystal.", "A powder's d is Kurtz and Perry's root mean square over orientations, which ignores phase matching. The largest d is a size, without its sign.", "A direction in square brackets is a lattice vector's.", "The remaining notes are on the crystal's structure and ground state.", "The gap in r²SCAN is typically 20 to 30% too narrow, by our tests."], "structure": {"cell": {"a": 5.451}, "sites": [["Ga", "4a", 0, 0, 0], ["P", "4c", 0.25, 0.25, 0.25]], "relaxed_in": "r²SCAN", "starting_structure": "a measured one from the Crystallography Open Database"}, "values": {"powder_d_pm_per_V": 35.6, "largest_d_with_pump_and_harmonic_polarised_alike_pm_per_V": 48.6, "light_polarised_for_that_d": "along [111]", "d_pm_per_V": {"d14": 42.1}, "refractive_index": 3.06, "miller_ratio_pm_per_V": 0.061}, "measured": ["Measured: refractive index 3.2 (298 K).", "Measured: refractive index 3.37 (sphalerite).", "Measured: refractive index 3.2 (optical region)."], "ground_state": {"method": "r²SCAN", "program": "dft", "energy_above_hull_meV_per_atom": 0, "magnetic_order": "none"}, "notes_on_the_results": {"notes": ["Miller's ratio is the powder's d over the cube of the mean linear susceptibility. The run bounds its own numerical error at 0.08 pm/V in an entry of d."]}, "run_times": {"this_property": ["r²SCAN DFPT Raman tensors and χ⁽²⁾ with their ground state (2 atoms, 6×6×6 k-mesh, 8×8×8 k-mesh for the field's response in a reduced basis): 2.0 min on 16 vCPUs (Intel Xeon)."]}}